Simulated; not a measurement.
{"formula": "Rb4BiPu3O12", "space_group": "I4/mmm", "property": "magnetic ground state among collinear orders", "method": {"name": "r²SCAN", "program": "dft", "known_error": "On compounds of Ce, Yb and the actinides in our tests, it told rightly whether a magnet has a net moment or is an antiferromagnet in 29 of 41, and gave moments to 30 of 43 that have no magnetic order."}, "notes": ["The moments are spins alone, and a site's is that within a sphere whose radius is about 0.4 of its atom's shortest bond.", "A label such as Pu1 counts that element's sites, in the structure's order.", "The values with spin–orbit coupling rest on a further run, with no atom moved and the spins started along c. All the others leave it out. A small change in an actinide's spin doesn't show that the coupling matters little.", "A partly filled 5f shell has several states in r²SCAN, and a calculation can end in one that is up to 0.1 eV per atom above the lowest, with another gap and another ranking of the magnetic orders. An order of the 5f electrons can distort a crystal far more here than it really does: in our tests it strained a cubic one by 3.5%.", "The moments on plutonium are the spins alone, without the orbital moment, which opposes the spin and is usually as large or larger. The real moments on plutonium, and their order, may be quite different, or they may vanish.", "r²SCAN puts the filled 5f levels of plutonium too high and the empty ones too low, so the real gap may be much wider than r²SCAN's, as it was by 1.5 to 2 eV in our tests of three dioxides.", "With spin–orbit coupling a gap in r²SCAN is usually too narrow, so it needn't be nearer the real one than the gap without."], "caution": "Some of these results are doubtful; see the notes after them.", "structure": {"cell": {"a": 8.669, "c": 8.653}, "sites": [["Rb", "8f", 0.25, 0.25, 0.25], ["Bi", "2a", 0, 0, 0], ["Pu", "2b", 0, 0, 0.5], ["Pu", "4c", 0, 0.5, 0], ["O", "4d", 0, 0.5, 0.25], ["O", "4e", 0, 0, 0.2658], ["O", "8i", 0.271, 0, 0], ["O", "8j", 0.2684, 0.5, 0]], "relaxed_in": "r²SCAN", "starting_structure": "a calculated one from the Alexandria database"}, "values": {"magnetic_order": "ferrimagnetic", "kind_of_order_is_decided_in_this_method": true, "net_moment_μB_per_formula_unit": 5.0, "magnetisation_T": 0.18, "site_moments_μB": {"Pu1": -1.07, "Pu2": 2.75, "O1": -0.12, "O4": 0.04, "O2": 0.05, "O3": -0.13}, "with_spin_orbit": {"sizes_of_spin_moments_μB": {"Pu": {"from": 0.94, "to": 2.55}}, "net_spin_moment_μB_per_formula_unit": 4.71}, "without_it_on_the_same_k_points": {"sizes_of_spin_moments_μB": {"Pu": {"from": 1.07, "to": 2.75}}, "net_spin_moment_μB_per_formula_unit": 5.0}, "list_of_orders": [{"order": "the ground state's order (spins opposed in none of the Pu2–Pu2 pairs at 4.33 Å and all of the Pu1–Pu2 pairs at 4.33 Å)", "energy_meV_per_magnetic_atom": -5.3}, {"order": "spins opposed in none of the Pu2–Pu2 pairs at 4.33 Å and half of the Pu1–Pu2 pairs at 4.33 Å", "energy_meV_per_magnetic_atom": -3.6}, {"order": "parallel spins", "energy_meV_per_magnetic_atom": 0}, {"order": "spins opposed in all of the Pu2–Pu2 pairs at 4.33 Å and all of the Pu1–Pu2 pairs at 4.33 Å", "energy_meV_per_magnetic_atom": 9.2}]}, "ground_state": {"method": "r²SCAN", "program": "dft", "energy_above_hull_meV_per_atom": 25}, "notes_on_the_results": {"notes": ["By their coarse meshes of k-points, the list's energies can be several meV off.", "The crystal's relaxation began in space group Im-3m with 20 atoms in the primitive cell, and didn't keep that symmetry.", "Spins are opposed in all of the Pu1–Pu2 pairs at 4.33 Å and in all at 6.12 Å. The pairs that O bridges at over 140° are Pu–O–Pu at 4.33 Å (180°), 2/3 opposed.", "This is the lowest state found from 20 collinear starts. The list's distances and energies, per Pu, are from rougher runs with fewer k-points, on one structure close to the final one. With the two compared states relaxed and with the full k-points, this state lies 5.7 meV per Pu below parallel spins. The list leaves out further states, from +8.8 up.", "The starting structure's symmetry leaves electrons in a partly filled degenerate level, so strains that split it were tried too, and led to this state. Parallel spins weren't found with the same distortion, so the small difference between the two may hold more than a coupling of the spins.", "Spin–orbit coupling, which the search of orders leaves out, splits an f shell's levels by itself, so the real crystal may gain nothing by distorting."]}}